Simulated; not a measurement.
{"formula": "InSb", "space_group": "P6_3mc", "property": "point defect", "of": {"defect": "O on Sb's site"}, "method": {"name": "HSE06 supercell at one k-point, with the atoms held where r²SCAN+rVV10 left them after a search in PBEsol, and corrected for its size", "program": "VASP 6.6.1, with our DFT code for the band gap and the permittivities, and pydefect 0.10.1 for the correction", "known_error": "Twenty donors' levels were 0.13 eV from measured ones on average, but the eight deeper than 0.1 eV were 0.3 off and the worst 1.2."}, "notes": ["Charges from +1 to −1 were calculated, in a supercell of 48 atoms whose images lie 11.9 Å apart. There, at one mean-value k-point, away from Γ, VASP relaxed eight defect structures with PBEsol, and then, with r²SCAN+rVV10, the best at each charge that the defect held. A relaxation stops, often at its first step in the second functional, once it is predicted to gain under 4 meV more in the first or 8 meV in the second, and that gain is counted. One that runs out of steps may have up to 50 meV left. The size correction (after Kumagai and Oba) uses a static permittivity of 14.0 to 15.3 by axis, from our DFT code's perturbation theory with r²SCAN. That functional gives this crystal a direct gap of only 0.14 eV, so the permittivity is a rough one, from a coarse k-mesh that avoids the points of high symmetry.", "The remaining notes are on the crystal's structure and ground state.", "A real form can lie above another if it is made at high pressure or temperature. DFT can also misrank two forms, as r²SCAN puts rutile above anatase, and hcp Co above bcc.", "With spin–orbit coupling a gap in r²SCAN+rVV10 is usually too narrow, so it needn't be nearer the real one than the gap without."], "caution": "Some of these results are doubtful; see the notes after them.", "values": {"host_band_gap_eV": 0.37, "stable_charges": [0], "further_charges_may_be_stable": true, "transition_levels": []}, "structure": {"cell": {"a": 4.597, "c": 7.575}, "sites": [["In", "2b", "1/3", "2/3", 0], ["Sb", "2b", "1/3", "2/3", 0.3737]], "relaxed_in": "r²SCAN+rVV10", "starting_structure": "a calculated one from the Materials Project"}, "ground_state": {"method": "r²SCAN+rVV10", "program": "our DFT code", "energy_above_hull_meV_per_atom": 9, "magnetic_order": "none"}, "notes_on_the_results": {"notes": ["VASP then ran HSE06 on two of the defect's structures and on the perfect cell, with the atoms held. Those are the states that were stable in r²SCAN or might become so, and the hybrid hasn't tested any other charge. The valence-band top is the perfect cell's highest level, moved by r²SCAN's step from its k-point to the true top, and the gap of 0.4 eV is HSE06's by our DFT code. Spin–orbit coupling is left out, and may narrow that gap by up to a few tenths of an eV.", "The defect is neutral at every Fermi level, with no level found in the gap. No positive state was found to be stable in the gap. No negative state was found to be stable in the gap (though the crossing (0/−1) lies only 0.15 eV inside the conduction band).", "Counting from the valence-band top, the study from r²SCAN+rVV10's energies, in the same gap, has (0/−1) at 0.27 eV.", "At a charge of 0, with one unpaired electron and 40% of the atoms' spin on four In, it has 4 In at 2.32 to 2.34 Å, where Sb had 4 In at 2.82 Å.", "In our runs such a defect very seldom keeps an odd electron at every Fermi level, so another stable charge and its level may well have been missed. Only the nearest neighbours are listed, so longer bonds may be left out.", "The study in r²SCAN has this doubt. By a count of its electrons it could be a donor, but no run at a positive charge gave a state that is counted. r²SCAN's valence band lies above HSE06's, and may cover a donor level. So any level near that band may be wrong, and a positive charge may be stable.", "The remaining notes are on the crystal's structure and ground state.", "The crystal lies 9 meV per atom above another structure of this formula, a measured one (COD 9008853) in space group F-43m.", "In r²SCAN+rVV10, a gap as narrow as this crystal's is often half the real one, or less."]}, "run_times": {"this_property": ["Our DFT code, r²SCAN single point, 2 runs (4 atoms): 12 s (75 k-points) and 14 s (320 k-points) on 4 vCPUs (Intel Xeon).", "Our DFT code, r²SCAN single point with band energies, 3 runs (4 atoms, 196 k-points): from 5 s (bands at 4 k-points) to 25 s (bands at 90 k-points) on 4 vCPUs, summing to 43 s.", "Our DFT code, HSE06 single point (4 atoms, 144 k-points): 15 s on 16 vCPUs (AMD EPYC).", "Our DFT code, HSE06 single point with band energies, 2 runs (4 atoms, 144 k-points, bands at 3 k-points): 29 to 39 s each on 16 vCPUs.", "Our DFT code, r²SCAN DFPT permittivity and Born charges with their ground state (4 atoms, 75 k-points): 98 s on 4 vCPUs (AMD EPYC).", "Our DFT code, r²SCAN DFPT Γ-point phonons with their ground state (4 atoms, 75 k-points): 3.7 min on 4 vCPUs (AMD EPYC).", "pydefect, finite-size charge corrections, 9 runs: 2 to 3 s each on 4 vCPUs, summing to 21 s.", "Its runs, timed or not, include those on the perfect crystal, and the semilocal search for the defect's structures."]}}